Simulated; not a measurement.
{"formula": "AlP", "crystal": "AlP", "space_group": "F-43m", "property": "how much a point defect lowers the lattice thermal conductivity", "of": {"defect": "H on P's site", "site": "4c (0.25, 0.25, 0.25)", "charge": 0, "unpaired_electrons": 0, "guest's_distance_from_that_site_in_r²SCAN_Å": 1.34, "masses_amu": {"H": 1.0, "P": 31.0}, "1e20_per_cm3_as_percent_of_the_atoms": 0.2}, "series": ["Defects on P's site in AlP, at a charge of 0, as scatterers of heat", "H on P's site in AlP, at each charge, as a scatterer of heat", "H on P's site in different crystals, at a charge of 0, as a scatterer of heat"], "method": {"programs": "VASP 6.6.1 for the forces, phono3py 4.13 for three-phonon scattering and the Boltzmann equation, FourPhonon 1.3 for four-phonon scattering, and our own scripts for the sum over the three lowest branches, isotope scattering (by Tamura's formula), relaxations, force constants and T-matrix", "steps": ["The defect's spin and starting structure were taken from a separate search of ours in VASP, among several structures. By that search's energies in r²SCAN, set against HSE06's band edges, this is its stable charge for Fermi levels from 1.23 to 2.23 eV above the valence-band top, in a gap of 2.28 eV.", "It was relaxed in r²SCAN in supercells of 64 and 216 sites, and from r²SCAN's structure in HSE06 and in PBEsol in 64, each at that method's own lattice constants. Since one k-point can distort a defect in the small supercell, r²SCAN relaxed it there with 4 symmetric ones, and the force that one alone then leaves was taken out of the other two methods' relaxations. Its distances and stretching constants are given for the large supercell in r²SCAN, and for the small one in the other two.", "In each of those, force constants were calculated for the guest and its first neighbours, and for any far-moved or spin-bearing atoms and their neighbours, by moves of ±0.02 Å, with symmetry used for equivalent atoms. In r²SCAN's small supercell that was done for the nearest 19 atoms, out to about the second neighbours, and every method takes the outer ones' part from there. HSE06 and PBEsol take the change from the small supercell to the large one from r²SCAN. Further out, to about 11 Å, the change in the force constants comes from the defect's strain and the pure crystal's third-order constants.", "Each phonon's rate of scattering is the T-matrix's, which holds to all orders for one defect in an endless crystal (after Mingo and others, 2010). It's averaged over the defect's orientations, multiplied by the concentration, and added to the phonon's other rates. A rate that is given for a frequency is a weighted mean over the phonons within about 12% of it, each scaled to it as the fourth power (or within about 20% and as the square, for the pure crystal's). So near a sharp resonance it can be far from the rate at that very frequency. Mass and bonds interfere, so their separate parts don't add up to the whole. A resonance here is a frequency at which one scattering channel's phase shift rises through an odd multiple of π/2, where that channel scatters as strongly as it can. It may be sharp or very broad, and is counted only if the shift goes on by at least 0.1π before it falls back. The shifts are found with the crystal's spectrum smoothed over about 0.2% of its highest frequency, so a resonance that needs a sharper feature of that spectrum, such as a flat band's edge, isn't counted. In 200 tests on coarser grids of frequencies and wavevectors, 96% gave the same result within 3%. In the others the lowest resonance moved by up to 60%, or was found on only one grid.", "The pure crystal was relaxed in each method, at 0 K and with no thermal expansion. HSE06's was relaxed in r²SCAN with the hybrid's change in the forces and stress added, as found in a supercell of 64 atoms.", "Its harmonic force constants come from moving each atom by ±0.02 Å, in r²SCAN in a supercell of 216 atoms. HSE06's and PBEsol's are those, plus the method's own difference from r²SCAN in 64 atoms. Each supercell has one k-point, away from Γ, and a cutoff of 420 eV. The dipoles' long-range part has VASP's Born charges in PBEsol, and the electronic permittivity in r²SCAN from our DFT code. It's multiplied by 1.00 in HSE06 and 0.90 in PBEsol, as fitted to their distant force constants.", "Its third- and fourth-order constants were fitted to the forces in small, randomly shaken supercells, in r²SCAN and in PBEsol. HSE06 has no fit of its own. It takes r²SCAN's, with the third order multiplied by 1.00, the ratio of the two methods' cubic forces in one shaken supercell.", "The conductivity is the lattice's alone, with three-phonon, four-phonon and natural isotope scattering, and is a mean over directions unless one is named. Relaxation times were summed over a mesh of 29,791 wavevectors, except in the three lowest branches, which our own script summed over 6,000 distinct ones that crowd towards Γ. There the three- and four-phonon rates are interpolated, with the three-phonon ones near Γ calculated on meshes two and four times as fine. For longer waves than were calculated, both are taken to fall as the square of the frequency. What the full solution of the Boltzmann equation adds to the relaxation times' result was taken from a mesh of 9,261 wavevectors, and the tunnelling between branches was added."], "known_error": "This method missed our pass mark against measurements at 300 K. For 11 impurities that give few free carriers, r²SCAN's added thermal resistivity is typically off by a factor of 1.6, either way, where the mark was 1.5. The worst three are off by 2.5 to 3, and the conductivity itself typically by 22%. Of 21 pairs of their samples that differ clearly, 15 are in the right order. A twelfth impurity gave no result. The change in the force constants is cut off beyond the nearest atoms, in every method alike. Against r²SCAN's own forces for a frozen sound wave, on ten dopants, that put the bonds' part of the scattering off by about 10% in the middle of the acoustic band, and by a typical factor of 1.5 (2.7 at worst) at the lowest frequencies tested, either way. Against published calculations of 12 defects, r²SCAN's added resistivity is within 40% for nine. For three shallow dopants it's about two to four times smaller than theirs, which we haven't explained."}, "results": {"r²SCAN": {"mean_conductivity_at_300_K_W_per_m_K": {"pure": 107, "1e17 per cm³": 107, "1e18 per cm³": 104, "1e19 per cm³": 84.2, "1e20 per cm³": 39.8, "1e21 per cm³": 13.3}, "defects_per_cm3_that_lower_it_by": {"a tenth": 3.6e+18, "half": 4.9e+19}, "with_1e20_defects_per_cm3": {"fall_at_300_K_percent": 63, "added_thermal_resistivity_at_300_K_m_K_per_kW": 16, "conductivity_at_300_K_with_part_of_the_scattering_W_per_m_K": {"the change of mass alone": 82.5, "the change of the bonds alone": 36.9}, "other_conductivities_W_per_m_K": {"at 200 K": {"pure": 195, "with_defects": 54.1}, "at 400 K": {"pure": 73.8, "with_defects": 32.5}, "at 600 K": {"pure": 44.3, "with_defects": 24.1}, "with boundaries that limit free paths to 20 nm, at 300 K": {"pure": 14.5, "with_defects": 9.93}, "with boundaries that limit free paths to 100 nm, at 300 K": {"pure": 37.5, "with_defects": 17.6}, "with boundaries that limit free paths to 1000 nm, at 300 K": {"pure": 76.3, "with_defects": 26.0}}, "below_which_half_of_the_heat_is_carried_by_relaxation_times_at_300_K": {"frequency_THz": {"pure": 3.4}, "free_path_nm": {"pure": 190}}, "mean_scattering_rates_of_phonons_at_300_K_per_ns": {"1 THz": {"by_the_defects": 0.65, "by_their_mass_alone": 0.039, "by_their_bonds_alone": 0.68, "in_the_pure_crystal": 2.7}, "1.5 THz": {"by_the_defects": 4.8, "by_their_mass_alone": 0.2, "by_their_bonds_alone": 6.2, "in_the_pure_crystal": 5.5}, "2 THz": {"by_the_defects": 34, "by_their_mass_alone": 0.64, "by_their_bonds_alone": 78, "in_the_pure_crystal": 6.9}, "3 THz": {"by_the_defects": 100, "by_their_mass_alone": 3.6, "by_their_bonds_alone": 160, "in_the_pure_crystal": 25}, "4 THz": {"by_the_defects": 91, "by_their_mass_alone": 15, "by_their_bonds_alone": 100, "in_the_pure_crystal": 40}, "6 THz": {"by_the_defects": 100, "by_their_mass_alone": 56, "by_their_bonds_alone": 100, "in_the_pure_crystal": 56}}}, "lowest_resonance": {"frequency_THz": 2.6}, "the_guest's_neighbours": [{"to": "2 Al", "distance_Å": 1.8, "stretching_constant_eV_per_Å2": 2.1}, {"to": "4 P", "distance_Å": 3.12, "stretching_constant_eV_per_Å2": 1.0}, {"to": "2 Al", "distance_Å": 3.17, "stretching_constant_eV_per_Å2": 0.2}], "P's_neighbours_in_the_pure_crystal": [{"to": "4 Al", "distance_Å": 2.37, "stretching_constant_eV_per_Å2": 6.3}], "principal_stiffnesses_against_moving_that_atom_alone_eV_per_Å2": {"H": [1.7, 1.9, 6.1], "P in the pure crystal": [12.5, 12.5, 12.5]}}, "HSE06": {"mean_conductivity_at_300_K_W_per_m_K": {"pure": 107, "1e17 per cm³": 107, "1e18 per cm³": 104, "1e19 per cm³": 85.3, "1e20 per cm³": 41.5, "1e21 per cm³": 14.3}, "defects_per_cm3_that_lower_it_by": {"a tenth": 4e+18, "half": 5.4e+19}, "with_1e20_defects_per_cm3": {"fall_at_300_K_percent": 61, "added_thermal_resistivity_at_300_K_m_K_per_kW": 15, "conductivity_at_300_K_with_part_of_the_scattering_W_per_m_K": {"the change of mass alone": 82.7, "the change of the bonds alone": 38.2}, "other_conductivities_W_per_m_K": {"at 200 K": {"pure": 194, "with_defects": 56.9}, "at 400 K": {"pure": 73.2, "with_defects": 33.6}, "at 600 K": {"pure": 44.3, "with_defects": 24.8}, "with boundaries that limit free paths to 20 nm, at 300 K": {"pure": 14.3, "with_defects": 9.83}, "with boundaries that limit free paths to 100 nm, at 300 K": {"pure": 36.7, "with_defects": 17.5}, "with boundaries that limit free paths to 1000 nm, at 300 K": {"pure": 75.0, "with_defects": 26.7}}, "below_which_half_of_the_heat_is_carried_by_relaxation_times_at_300_K": {"frequency_THz": {"pure": 3.2}, "free_path_nm": {"pure": 220}}, "mean_scattering_rates_of_phonons_at_300_K_per_ns": {"1 THz": {"by_the_defects": 0.53, "by_their_mass_alone": 0.039, "by_their_bonds_alone": 0.55, "in_the_pure_crystal": 2.7}, "1.5 THz": {"by_the_defects": 3.6, "by_their_mass_alone": 0.2, "by_their_bonds_alone": 4.6, "in_the_pure_crystal": 5.5}, "2 THz": {"by_the_defects": 21, "by_their_mass_alone": 0.65, "by_their_bonds_alone": 43, "in_the_pure_crystal": 6.8}, "3 THz": {"by_the_defects": 110, "by_their_mass_alone": 3.7, "by_their_bonds_alone": 160, "in_the_pure_crystal": 24}, "4 THz": {"by_the_defects": 90, "by_their_mass_alone": 15, "by_their_bonds_alone": 99, "in_the_pure_crystal": 42}, "6 THz": {"by_the_defects": 100, "by_their_mass_alone": 59, "by_their_bonds_alone": 99, "in_the_pure_crystal": 55}}}, "lowest_resonance": {"frequency_THz": 2.8}, "the_guest's_neighbours": [{"to": "2 Al", "distance_Å": 1.81, "stretching_constant_eV_per_Å2": 1.7}, {"to": "4 P", "distance_Å": 3.11, "stretching_constant_eV_per_Å2": 1.0}, {"to": "2 Al", "distance_Å": 3.17, "stretching_constant_eV_per_Å2": 0.2}], "P's_neighbours_in_the_pure_crystal": [{"to": "4 Al", "distance_Å": 2.37, "stretching_constant_eV_per_Å2": 6.5}], "principal_stiffnesses_against_moving_that_atom_alone_eV_per_Å2": {"H": [1.6, 1.8, 5.7], "P in the pure crystal": [12.7, 12.7, 12.7]}}, "PBEsol": {"mean_conductivity_at_300_K_W_per_m_K": {"pure": 84.3, "1e17 per cm³": 83.9, "1e18 per cm³": 81.0, "1e19 per cm³": 65.1, "1e20 per cm³": 33.0, "1e21 per cm³": 11.6}, "defects_per_cm3_that_lower_it_by": {"a tenth": 3.1e+18, "half": 5.3e+19}, "with_1e20_defects_per_cm3": {"fall_at_300_K_percent": 61, "added_thermal_resistivity_at_300_K_m_K_per_kW": 18, "conductivity_at_300_K_with_part_of_the_scattering_W_per_m_K": {"the change of mass alone": 69.4, "the change of the bonds alone": 31.1}, "other_conductivities_W_per_m_K": {"at 200 K": {"pure": 153, "with_defects": 45.6}, "at 400 K": {"pure": 57.6, "with_defects": 26.5}, "at 600 K": {"pure": 34.6, "with_defects": 19.3}, "with boundaries that limit free paths to 20 nm, at 300 K": {"pure": 12.0, "with_defects": 8.45}, "with boundaries that limit free paths to 100 nm, at 300 K": {"pure": 28.6, "with_defects": 14.4}, "with boundaries that limit free paths to 1000 nm, at 300 K": {"pure": 57.2, "with_defects": 21.0}}, "below_which_half_of_the_heat_is_carried_by_relaxation_times_at_300_K": {"frequency_THz": {"pure": 2.6}, "free_path_nm": {"pure": 310}}, "mean_scattering_rates_of_phonons_at_300_K_per_ns": {"1 THz": {"by_the_defects": 1.0, "by_their_mass_alone": 0.048, "by_their_bonds_alone": 1.1, "in_the_pure_crystal": 3.0}, "1.5 THz": {"by_the_defects": 9.3, "by_their_mass_alone": 0.25, "by_their_bonds_alone": 14, "in_the_pure_crystal": 6.0}, "2 THz": {"by_the_defects": 100, "by_their_mass_alone": 0.83, "by_their_bonds_alone": 190, "in_the_pure_crystal": 7.8}, "3 THz": {"by_the_defects": 86, "by_their_mass_alone": 5.8, "by_their_bonds_alone": 100, "in_the_pure_crystal": 37}, "4 THz": {"by_the_defects": 89, "by_their_mass_alone": 23, "by_their_bonds_alone": 93, "in_the_pure_crystal": 71}, "6 THz": {"by_the_defects": 110, "by_their_mass_alone": 86, "by_their_bonds_alone": 110, "in_the_pure_crystal": 87}}}, "lowest_resonance": {"frequency_THz": 2.2}, "the_guest's_neighbours": [{"to": "2 Al", "distance_Å": 1.81, "stretching_constant_eV_per_Å2": 2.1}, {"to": "4 P", "distance_Å": 3.11, "stretching_constant_eV_per_Å2": 0.9}, {"to": "2 Al", "distance_Å": 3.15, "stretching_constant_eV_per_Å2": 0.1}], "P's_neighbours_in_the_pure_crystal": [{"to": "4 Al", "distance_Å": 2.37, "stretching_constant_eV_per_Å2": 6.3}], "principal_stiffnesses_against_moving_that_atom_alone_eV_per_Å2": {"H": [1.3, 1.5, 6.2], "P in the pure crystal": [11.8, 11.8, 11.8]}}}, "agreement": "At 300 K, 1e20 of these defects per cm³ lower the mean conductivity by 63% in r²SCAN, 61% in HSE06 and 61% in PBEsol. So the methods roughly agree on the added resistivity, whose largest value is 1.25 times the smallest. Beside that of the P that it replaces, the guest's mean stiffness is 74% lower in r²SCAN, 76% lower in HSE06 and 74% lower in PBEsol. In every method the change of the bonds alone scatters more than that of mass. The lowest resonance is at 2.6 THz in r²SCAN, 2.8 THz in HSE06 and 2.2 THz in PBEsol.", "structure": {"host": {"cell_in_Å": {"r²SCAN": {"a": 5.473}, "HSE06": {"a": 5.47}, "PBEsol": {"a": 5.471}}, "sites_in_r²SCAN": [["Al", "4a", 0.0, 0.0, 0.0], ["P", "4c", 0.25, 0.25, 0.25]], "starting_structure": "a measured one from the Crystallography Open Database"}, "the_guest's_place_in_r²SCAN_as_fractions_of_the_cell": [0.25, 0.25, 0.495], "nearby_atoms_in_r²SCAN_in_Å_from_the_guest_with_x_along_a_and_y_in_the_plane_of_a_and_b": [["H", 0.0, 0.0, 0.0], ["Al", 1.26, -1.26, 0.22], ["Al", -1.26, 1.26, 0.22], ["P", 2.76, 0.03, 1.46], ["P", -0.03, -2.76, 1.46], ["P", -2.76, -0.03, 1.46], ["P", 0.03, 2.76, 1.46], ["Al", -1.05, -1.05, -2.8], ["Al", 1.05, 1.05, -2.8], ["Al", -1.39, -1.39, 2.83], ["Al", 1.39, 1.39, 2.83], ["P", 2.55, 2.55, -1.41], ["P", -2.55, -2.55, -1.41], ["P", 2.6, -2.6, -1.3], ["P", -2.6, 2.6, -1.3], ["P", 0.0, 0.0, 4.15]]}, "notes": {"on all the methods": ["These values are for this defect alone, spread at random, with no clusters or precipitates. The higher concentrations may be far more than the crystal can dissolve.", "In r²SCAN the guest has moved 1.3 Å off the site of the P that it replaces, so it isn't a plain substitution, and is more like an interstitial beside a vacancy.", "Spin–orbit coupling is left out.", "In r²SCAN, the added resistivity at 1e20 per cm³ changes by 0.15% without the finest mesh of wavevectors, by relaxation times, and by 0.41% if the second neighbours' own force constants come from the strain alone.", "The pure crystal's own force constants and scattering rates were calculated once beforehand, in 86 core-hours, which the runs below leave out."], "on r²SCAN": ["Left free, it lost some of the symmetry of r²SCAN's structure in the small supercell, but gained under 1 meV by that. The single k-point lacks that symmetry too and is the likely cause, so it was relaxed again with the symmetry held, and that is the structure used."], "on PBEsol": ["Left free, it lost some of the symmetry of r²SCAN's structure in the small supercell, but gained under 1 meV by that. The single k-point lacks that symmetry too and is the likely cause, so it was relaxed again with the symmetry held, and that is the structure used."]}, "run_times": ["r²SCAN relaxation in VASP, 3 runs (64 to 216 atoms): 770 to 1,342 s each on 32 vCPUs (AMD EPYC, Intel Xeon).", "r²SCAN relaxation in VASP (64 atoms): 73 s on 16 vCPUs (AMD EPYC).", "r²SCAN force constants in VASP (64 atoms): 943 s on 16 vCPUs (AMD EPYC).", "the change in the force constants, and the supercell's stability, 8 runs: 1 to 3 s each on 4 vCPUs (AMD EPYC, Intel Xeon).", "r²SCAN force constants in VASP, 5 runs (216 atoms): 714 to 1,555 s each on 32 vCPUs (AMD EPYC, Intel Xeon).", "the T-matrix, and the Boltzmann equation in phono3py, 3 runs: 281 to 456 s each on 16 vCPUs (AMD EPYC, Intel Xeon).", "the scattering's phase shifts, for any resonances, 3 runs: 86 to 90 s each on 16 vCPUs (AMD EPYC, Intel Xeon).", "HSE06 relaxation in VASP (64 atoms): 320 s on 16 vCPUs (Intel Xeon).", "HSE06 force constants in VASP, 2 runs (64 atoms): 388 to 2,006 s each on 16 vCPUs (AMD EPYC).", "PBEsol relaxation in VASP, 2 runs (64 atoms): 79 to 94 s each on 16 vCPUs (AMD EPYC).", "PBEsol force constants in VASP (64 atoms): 240 s on 16 vCPUs (AMD EPYC)."]}